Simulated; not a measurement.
{"series": "Core levels after adsorption of compounds of W on hydroxylated monoclinic HfO₂(-111), with 2.3 terminal OH and 2.3 bridging OH per nm²", "what_changes": "the ligands", "about": "These values are gathered from the members' own records, and the series may have further members that aren't given here. A pair of members is compared in the methods that have both. The methods disagree on it if two put it in opposite orders, each by more than any stated margin, and it's otherwise too close to tell if one is within that margin. Signs are counted likewise. A percentage is null where the mean size is within the margin. Agreement between methods doesn't show that they're right.", "quantities": [{"quantity": "W 4f7/2 binding energy from the clean face's vacuum level, in eV", "methods_and_checks": ["Plane-wave PAW DFT in VASP 6.6.1, as the difference of total energies with and without a core hole, corrected on a surface for the hole's periodic images. Each functional takes the same structure, which r²SCAN+rVV10 in our DFT code relaxed, mostly from a learned potential's proposal. Each element's binding energies are tied to one measured line, so the functionals' agreement on their size shows little, and it's their changes between members that test them. The runs have a frozen core, and on our test molecules r²SCAN's 2p shifts of Al, Si, P and S were on average 6 to 7% larger than all-electron PySCF's, by up to 0.6 eV, and some metals' were off by as large a share or more. A small shift whose initial- and final-state parts nearly cancel can be off by a larger one. A member with unlike atoms of an element gives the sort that its note names. Unless the quantity names an element, that atom can be of another element from one member to the next, as the one that binds comes first. Outside metals each face has its own zero, its vacuum level, so a change of binding energy between faces includes that of their potentials, and spectra wouldn't show it as it stands. Members can differ in their site and coverage, and their own records have the known errors."], "members": [{"member": "WF6", "note": "4f7/2 of W in WF6, bonded to 6 F, and to 2 O of the surface; its own record has a doubt; its sort is unchecked against measurements. Its energy was slow to settle, probably as electrons drifted into a level that the hole pulls down, so every functional's value may include some or all of that transfer.", "r²SCAN": 42.4, "HSE06": 42.96, "PBEsol": 41.81}, {"member": "WCl6", "note": "4f7/2 of W in WCl6, bonded to 6 Cl, and to O of the surface; its own record has a doubt; its sort is unchecked against measurements. Its energy was slow to settle, probably as electrons drifted into a level that the hole pulls down, so every functional's value may include some or all of that transfer.", "r²SCAN": 41.06, "HSE06": 41.44, "PBEsol": 40.54}, {"member": "W(CO)6", "note": "4f7/2 of W in W(CO)6, bonded to 6 C; its sort is unchecked against measurements", "r²SCAN": 36.52, "HSE06": 36.3, "PBEsol": 36.42}, {"member": "W(NtBu)2(NMe2)2", "note": "4f7/2 of W in W(NtBu)2(NMe2)2, bonded to 4 N, and to O of the surface; its sort is unchecked against measurements", "r²SCAN": 38.49, "HSE06": 38.64, "PBEsol": 38.21}], "agreement": {"margin": 0.1, "all methods": {"on_each_member's_sign": {"agree": 4, "disagree": 0}, "on_each_pair's_order": {"agree": 6, "disagree": 0}}, "HSE06 against r²SCAN": {"on_each_member's_sign": {"agree": 4, "disagree": 0}, "on_each_pair's_order": {"agree": 6, "disagree": 0}, "mean_difference": 0.217, "mean_absolute_difference_as_percent_of_the_mean_size": 0.8, "mean_absolute_difference_in_changes_between_members_as_percent_of_their_mean_size": 12.7}, "PBEsol against r²SCAN": {"on_each_member's_sign": {"agree": 4, "disagree": 0}, "on_each_pair's_order": {"agree": 6, "disagree": 0}, "mean_difference": -0.373, "mean_absolute_difference_as_percent_of_the_mean_size": 0.9, "mean_absolute_difference_in_changes_between_members_as_percent_of_their_mean_size": 8.5}}}, {"quantity": "shift of the named atom's line from the free molecule's, in eV", "methods_and_checks": ["Plane-wave PAW DFT in VASP 6.6.1, as the difference of total energies with and without a core hole, corrected on a surface for the hole's periodic images. Each functional takes the same structure, which r²SCAN+rVV10 in our DFT code relaxed, mostly from a learned potential's proposal. Each element's binding energies are tied to one measured line, so the functionals' agreement on their size shows little, and it's their changes between members that test them. The runs have a frozen core, and on our test molecules r²SCAN's 2p shifts of Al, Si, P and S were on average 6 to 7% larger than all-electron PySCF's, by up to 0.6 eV, and some metals' were off by as large a share or more. A small shift whose initial- and final-state parts nearly cancel can be off by a larger one. A member with unlike atoms of an element gives the sort that its note names. Unless the quantity names an element, that atom can be of another element from one member to the next, as the one that binds comes first. Outside metals each face has its own zero, its vacuum level, so a change of binding energy between faces includes that of their potentials, and spectra wouldn't show it as it stands. Members can differ in their site and coverage, and their own records have the known errors."], "members": [{"member": "WF6", "note": "4f7/2 of W in WF6, bonded to 6 F, and to 2 O of the surface; counted from free WF6's W bonded to 6 F; its own record has a doubt; its sort is unchecked against measurements. Its energy was slow to settle, probably as electrons drifted into a level that the hole pulls down, so every functional's value may include some or all of that transfer.", "r²SCAN": -3.47, "HSE06": -3.49, "PBEsol": -3.37}, {"member": "WCl6", "note": "4f7/2 of W in WCl6, bonded to 6 Cl, and to O of the surface; counted from free WCl6's W bonded to 6 Cl; its own record has a doubt; its sort is unchecked against measurements. Its energy was slow to settle, probably as electrons drifted into a level that the hole pulls down, so every functional's value may include some or all of that transfer.", "r²SCAN": -2.11, "HSE06": -2.1, "PBEsol": -2.09}, {"member": "W(NtBu)2(NMe2)2", "note": "4f7/2 of W in W(NtBu)2(NMe2)2, bonded to 4 N, and to O of the surface; counted from free W(NtBu)2(NMe2)2's W bonded to 4 N; its sort is unchecked against measurements", "r²SCAN": 0.35, "HSE06": 0.33, "PBEsol": 0.34}], "agreement": {"margin": 0.1, "all methods": {"on_each_member's_sign": {"agree": 3, "disagree": 0}, "on_each_pair's_order": {"agree": 3, "disagree": 0}}, "HSE06 against r²SCAN": {"on_each_member's_sign": {"agree": 3, "disagree": 0}, "on_each_pair's_order": {"agree": 3, "disagree": 0}, "mean_difference": -0.01, "mean_absolute_difference_as_percent_of_the_mean_size": 0.8, "mean_absolute_difference_in_changes_between_members_as_percent_of_their_mean_size": 0.8}, "PBEsol against r²SCAN": {"on_each_member's_sign": {"agree": 3, "disagree": 0}, "on_each_pair's_order": {"agree": 3, "disagree": 0}, "mean_difference": 0.0367, "mean_absolute_difference_as_percent_of_the_mean_size": 2.2, "mean_absolute_difference_in_changes_between_members_as_percent_of_their_mean_size": 2.9}}}, {"quantity": "shift from the substrate's own line, of a surface atom that the species has changed, in eV", "methods_and_checks": ["Plane-wave PAW DFT in VASP 6.6.1, as the difference of total energies with and without a core hole, corrected on a surface for the hole's periodic images. Each functional takes the same structure, which r²SCAN+rVV10 in our DFT code relaxed, mostly from a learned potential's proposal. Each element's binding energies are tied to one measured line, so the functionals' agreement on their size shows little, and it's their changes between members that test them. The runs have a frozen core, and on our test molecules r²SCAN's 2p shifts of Al, Si, P and S were on average 6 to 7% larger than all-electron PySCF's, by up to 0.6 eV, and some metals' were off by as large a share or more. A small shift whose initial- and final-state parts nearly cancel can be off by a larger one. A member with unlike atoms of an element gives the sort that its note names. Unless the quantity names an element, that atom can be of another element from one member to the next, as the one that binds comes first. Outside metals each face has its own zero, its vacuum level, so a change of binding energy between faces includes that of their potentials, and spectra wouldn't show it as it stands. Members can differ in their site and coverage, and their own records have the known errors."], "members": [{"member": "WF6", "note": "4f7/2 of surface Hf bonded to 6 O, and to F of the species; its sort is unchecked against measurements", "r²SCAN": 0.3, "HSE06": 0.33, "PBEsol": 0.28}, {"member": "WCl6", "note": "4f7/2 of surface Hf bonded to 6 O, and to Cl of the species; its sort is unchecked against measurements", "r²SCAN": 0.11, "HSE06": 0.12, "PBEsol": 0.09}, {"member": "W(CO)6", "note": "4f7/2 of surface Hf bonded to 6 O, and to O of the species; its sort is unchecked against measurements", "r²SCAN": 0.09, "HSE06": 0.11, "PBEsol": 0.07}, {"member": "W(NtBu)2(NMe2)2", "note": "4f7/2 of surface Hf bonded to 6 O, and to N of the species; its sort is unchecked against measurements", "r²SCAN": -0.06, "HSE06": -0.05, "PBEsol": -0.07}], "agreement": {"margin": 0.1, "all methods": {"on_each_member's_sign": {"agree": 1, "disagree": 0, "too_close_to_tell": 3}, "on_each_pair's_order": {"agree": 5, "disagree": 0, "too_close_to_tell": 1}}, "HSE06 against r²SCAN": {"on_each_member's_sign": {"agree": 2, "disagree": 0, "too_close_to_tell": 2}, "on_each_pair's_order": {"agree": 5, "disagree": 0, "too_close_to_tell": 1}, "mean_difference": 0.0175, "mean_absolute_difference_as_percent_of_the_mean_size": 12.5, "mean_absolute_difference_in_changes_between_members_as_percent_of_their_mean_size": 6.4}, "PBEsol against r²SCAN": {"on_each_member's_sign": {"agree": 1, "disagree": 0, "too_close_to_tell": 3}, "on_each_pair's_order": {"agree": 5, "disagree": 0, "too_close_to_tell": 1}, "mean_difference": -0.0175, "mean_absolute_difference_as_percent_of_the_mean_size": 12.5, "mean_absolute_difference_in_changes_between_members_as_percent_of_their_mean_size": 2.7}}}, {"quantity": "C 1s binding energy from the clean face's vacuum level, in eV", "methods_and_checks": ["Plane-wave PAW DFT in VASP 6.6.1, as the difference of total energies with and without a core hole, corrected on a surface for the hole's periodic images. Each functional takes the same structure, which r²SCAN+rVV10 in our DFT code relaxed, mostly from a learned potential's proposal. Each element's binding energies are tied to one measured line, so the functionals' agreement on their size shows little, and it's their changes between members that test them. The runs have a frozen core, and on our test molecules r²SCAN's 2p shifts of Al, Si, P and S were on average 6 to 7% larger than all-electron PySCF's, by up to 0.6 eV, and some metals' were off by as large a share or more. A small shift whose initial- and final-state parts nearly cancel can be off by a larger one. A member with unlike atoms of an element gives the sort that its note names. Unless the quantity names an element, that atom can be of another element from one member to the next, as the one that binds comes first. Outside metals each face has its own zero, its vacuum level, so a change of binding energy between faces includes that of their potentials, and spectra wouldn't show it as it stands. Members can differ in their site and coverage, and their own records have the known errors."], "members": [{"member": "W(CO)6", "note": "1s of C in W(CO)6, bonded to O and W, and to O of the surface; its own record has a doubt; its sort is unchecked against measurements. Its energy was slow to settle, probably as electrons drifted into a level that the hole pulls down, so every functional's value may include some or all of that transfer.", "r²SCAN": 292.25, "HSE06": 292.56, "PBEsol": 292.23}, {"member": "W(NtBu)2(NMe2)2", "note": "1s of C in W(NtBu)2(NMe2)2, bonded to 3 H and N; its sort is unchecked against measurements", "r²SCAN": 289.86, "HSE06": 289.88, "PBEsol": 289.81}], "agreement": {"margin": 0.1, "all methods": {"on_each_member's_sign": {"agree": 2, "disagree": 0}, "on_each_pair's_order": {"agree": 1, "disagree": 0}}, "HSE06 against r²SCAN": {"on_each_member's_sign": {"agree": 2, "disagree": 0}, "on_each_pair's_order": {"agree": 1, "disagree": 0}, "mean_difference": 0.165, "mean_absolute_difference_as_percent_of_the_mean_size": 0.1, "mean_absolute_difference_in_changes_between_members_as_percent_of_their_mean_size": 12.1}, "PBEsol against r²SCAN": {"on_each_member's_sign": {"agree": 2, "disagree": 0}, "on_each_pair's_order": {"agree": 1, "disagree": 0}, "mean_difference": -0.035, "mean_absolute_difference_as_percent_of_the_mean_size": 0.0, "mean_absolute_difference_in_changes_between_members_as_percent_of_their_mean_size": 1.3}}}]}